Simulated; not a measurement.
{"what": "the Si 2p and O 1s XPS lines at a defect", "defect": "a dangling bond on Si, backed by three O", "place": "3.3 Å into the amorphous SiO₂ from interface 2, squeezed Si(001) under SiO₂", "stack": "SiO₂ on squeezed Si(001)", "series": ["XPS lines: the dangling bonds of one stack, in a stack of SiO₂ on squeezed Si(001)"], "model": "The clean cell has 208 atoms and is 10.7 × 10.7 Å in the plane. It repeats 18 Å of Si and 12 Å of amorphous SiO₂, with no vacuum. In the plane the Si is squeezed by 1.5% from r²SCAN's lattice constant (a = 5.444 Å), and the oxide with it. The film is one small, fully bonded network of about 2.2 g/cm³, which stands in for the glass. The channel's atoms with one, two and three bonds to O number 2, 5 and 2 at interface 1, and 2, 5 and 0 at interface 2. The cell has the bonds of a model of SiO₂ on Si(001). That is one of 48 networks that were annealed by switching bonds under a model of springs, with six H atoms on chosen sorts of site. The learned potential PET-MAD relaxed the lowest, and r²SCAN chose among eight for a low energy, a clean gap, a small field in the channel and a usual density. The cell was aged until 47 anneals and pushes with PET-MAD proposed nothing that r²SCAN put 0.01 eV lower. r²SCAN then relaxed its atoms and its period. A real interface has many local structures, and this is only one. The disorder of so small a cell leaves a built-in field of about 0.5 V/nm in the film, in HSE06, which shifts its levels with depth.", "method": "XPS binding energies by ΔSCF in VASP 6.6.1, with plane waves to 420 eV and PAW potentials, in the screened hybrid HSE06, the meta-GGA r²SCAN and the GGA PBEsol, each self-consistent. A binding energy is the total energy with one core electron taken from one atom, less the ground state's, with the atoms held. The valence electrons relax about the hole. The hole is spherical and has no spin, and the other core electrons are frozen, so there are no multiplets, spin–orbit splittings, satellites or widths. The structures were relaxed beforehand in our DFT code's HSE06. The runs have the one k-point (¼, ¼, ¼). The electron leaves the cell, and the hole's periodic images are removed by this study's own solution of Komsa and Pasquarello's model, with the layers' calculated optical permittivities. That leaves a lone hole at its nearest interface, with the thick layer on each side going on for ever, and with any layer of under 8.5 Å between them as it is. No layer has free carriers. The defect has the lowest form that a search found near its site, from starts that were built by rule or proposed by learned potentials. It's named as it was built, and its bonds show what it became. Only a few of the added and near atoms have a hole. Most near ones were picked for a bond to an added atom or for the largest change of their potential in our DFT code, so they aren't typical. Each charge has the spin that a search for lower electronic states found in our DFT code, and keeps it with the hole. Of the charges that stayed at the defect, those given are up to three that HSE06 has lowest as the Fermi level crosses the gap of Si, with the one at its top, and the neutral one of a bare O vacancy. None under −4 was tried, and those over +4 only for some impurities and added protons. The defect's own images are removed by that model too, with static permittivities, and its cell is lined up with the clean stack at the far atoms. The PAW files are H, O and Si_GW. VASP's warning from BRMIX comes once, as a charged cell's run starts from neutral atoms' densities, and is harmless there. Where mixing didn't settle, a run went on by direct minimisation, and any error from FEXCP is that first try's.", "known_errors": "Against measurements, this study's HSE06 values (r²SCAN's at metals) were off on average by 0.32 eV (28.4%) in 55 shifts of atoms at interfaces or defects (with the right sign in 50 of the 51 of 0.3 eV or more), 0.33 eV (12.1%) in 16 shifts between layers (with the right sign in 16 of the 16 of 0.3 eV or more) and 0.42 eV (42% of a typical shift of 1 eV) in 38 lines counted from another element's or from a metal's Fermi level. Our marks are 25% with nine right signs in ten for each of the first two groups, and 0.5 eV for the third. By those, the first misses. Without GeO₂'s values, whose miss led us to change Ge's PAW file, the first group was 0.29 eV (26.6%) off, and the first misses. 49 more measured values have no calculated one. A measured peak's assignment to a bonding is itself often inferred, and some were measured on another shell, as Ga's and Ge's 3d. Of the shifts in the first two groups, Si's 36 were 0.20 eV (10.8%) off; O's 12 were 0.50 eV (32.1%) off. As a test of the frozen core, HSE06's shifts between gas molecules were set against all-electron ΔSCF in PySCF: Si 2p was, on average over 5 shifts, 0.26 eV (12%) too large; O 1s was, on average over 15 shifts, 0.02 eV (1%) off. In r²SCAN, a cell of twice the area moved six shifts in three clean stacks by up to 0.04 eV (4% of a shift of 1 eV), and a 4 × 4 mesh of k-points by up to 0.01. A shift between two layers includes this model's interface dipole. Its error can only be judged from the band offsets, which have the functional's own error too. Over this study's defects the size checks average 0.02, 0.03 and 0.07 eV at charges 0, ±1 and ±2 (about 9, 3 and 6% of the initial-state changes), though far-reaching forms have none. At ±3 and ±4, where few have one, the correction for the defect's images averages 0.4 eV (25%). No higher charge has one, so those are the least sure. ", "notes": ["An unpaired electron splits the lines of the atoms that it lies on, and the values are of the mean.", "No value is given where it wasn't run, as r²SCAN's hole had drawn electrons into an empty level. That is so in HSE06 for Si112 in charge 0.", "No value is given where the hole pulls an empty level under the filled ones, and draws electrons into it, which sudden photoemission need not do. That is so in r²SCAN and PBEsol for Si112 in charge 0 and O151 in charge 0."], "conventions": "A shift is positive where the binding energy is higher, and counts from a layer's mean line in the clean stack: Si 2p from that of the Si and O 1s from that of the amorphous SiO₂. A mean line is that of the layer's regular inner atoms, with their mean initial state and the mean screening of up to three of them. A shift's initial-state part is that of the core's Kohn–Sham level in the ground state, and its final-state part is the rest, which comes from how the hole is screened. Each binding energy is calculated as a difference from the same line in a gas, and put on an absolute scale by the measured Si 2p at 107.3 eV in SiH₄ (as given in Ozaki, arXiv:1607.05544, 2016) and O 1s at 539.9 eV in H₂O (as given in Huang, J. Chem. Theory Comput., 20, 7990, 2024). A shift uses no measured value. The valence edge of Si is its bulk's, at the layer's middle in the clean stack, in each functional's own bands, and a crystal's includes spin–orbit coupling. Its distance from this cell's last filled level is our DFT code's, with r²SCAN's for PBEsol. A measurement from the Fermi level is higher by that level's height over the edge. An IAO charge is an atom's charge in our DFT code's intrinsic atomic orbitals, in HSE06, without the hole. Atoms keep their numbers in the clean stack. A depth counts from the plane that divides two layers, which an interface's own atoms can lie on either side of. Both interfaces are squeezed Si(001) under SiO₂. Added atoms follow the last. A change is an atom's binding energy with the defect, less its own in the clean stack. Places in Å count from the defect's centre, with z across the layers. A size check is what a cell of twice the area, relaxed again, would add to a line's initial-state part, going by the potential at that atom in our DFT code's HSE06. The values don't include it.", "mean_lines_of_the_clean_stack": [{"line": "Si 2p", "layer": "Si", "inner_atoms": 72, "of_which_a_hole_counts_in_the_mean": 1, "shift_eV": "the zero", "Si 2p binding energy from the valence edge of Si, eV": {"HSE06": 99.18, "r²SCAN": 99.31, "PBEsol": 99.63}, "standard_deviation_of_their_initial_state_shifts_in_PBEsol_eV": 0.08, "slope_of_the_layer's_initial_state_shifts_along_z_in_PBEsol_eV_per_nm": -0.03, "part of the line that is screening by the other layers, in the continuum model, eV": 0.02}, {"line": "Si 2p", "layer": "amorphous SiO₂", "inner_atoms": 17, "of_which_a_hole_counts_in_the_mean": 3, "shift_eV": {"HSE06": 4.2, "r²SCAN": 4.31, "PBEsol": 3.92}, "Si 2p binding energy from the valence edge of Si, eV": {"HSE06": 103.37, "r²SCAN": 103.62, "PBEsol": 103.55}, "standard_deviation_of_their_initial_state_shifts_in_PBEsol_eV": 0.21, "slope_of_the_layer's_initial_state_shifts_along_z_in_PBEsol_eV_per_nm": 0.63, "part of the line that is screening by the other layers, in the continuum model, eV": -0.21}, {"line": "O 1s", "layer": "amorphous SiO₂", "inner_atoms": 28, "of_which_a_hole_counts_in_the_mean": 3, "shift_eV": "the zero", "O 1s binding energy from the valence edge of Si, eV": {"HSE06": 532.43, "r²SCAN": 532.74, "PBEsol": 532.91}, "standard_deviation_of_their_initial_state_shifts_in_PBEsol_eV": 0.15, "slope_of_the_layer's_initial_state_shifts_along_z_in_PBEsol_eV_per_nm": 0.63, "part of the line that is screening by the other layers, in the continuum model, eV": -0.21}], "the_same_atoms_in_the_clean_stack": [{"atom": "Si112", "place": "3.6 Å into the amorphous SiO₂ from interface 2", "bonds_angstrom": {"H113": 1.465, "O195": 1.61, "O199": 1.614, "O151": 1.631}, "iao_charge": 1.59, "Si 2p shift, eV": {"HSE06": 3.58, "r²SCAN": 3.7, "PBEsol": 3.35}, "parts_of_PBEsol's_shift_eV": {"initial_state": 1.07, "final_state": 2.28}}, {"atom": "O151", "place": "3.0 Å into the amorphous SiO₂ from interface 2", "bonds_angstrom": {"Si130": 1.613, "Si112": 1.631}, "bond_angles_degrees": [131], "iao_charge": -0.92, "O 1s shift, eV": {"HSE06": -0.28, "r²SCAN": -0.27, "PBEsol": -0.26}, "parts_of_PBEsol's_shift_eV": {"initial_state": -0.07, "final_state": -0.19}}], "with_the_defect": [{"charge": "0", "net_spin_moment_mu_B": 1, "hirshfeld_spins_in_dft's_HSE06": {"Si112": 0.63}, "Fermi levels at which our DFT code's HSE06 has it lowest of the charges that stayed at the defect, in eV over the valence edge of Si where that layer comes nearest, in a gap of 0.95 eV": [0.0, 0.95], "place": "3.3 Å into the amorphous SiO₂ from interface 2", "atoms_with_a_hole": [{"atom": "Si112", "which": "0.0 Å from the defect's centre", "place": "3.3 Å into the amorphous SiO₂ from interface 2", "bonds_angstrom": {"O151": 1.628, "O199": 1.628, "O195": 1.632}, "bond_angles_degrees": [107, 110, 110], "iao_charge": 1.4, "size_check_eV": 0.01}, {"atom": "O151", "which": "1.6 Å from the defect's centre", "place": "2.9 Å into the amorphous SiO₂ from interface 2", "bonds_angstrom": {"Si130": 1.611, "Si112": 1.628}, "bond_angles_degrees": [140], "iao_charge": -0.91, "O 1s shift, eV": {"HSE06": -0.39}, "change_eV": {"HSE06": -0.12}, "size_check_eV": 0.01}], "near_atoms_angstrom": {"Si112": [0.0, 0.0, 0.0], "O151": [1.56, -0.31, 0.35], "O199": [-0.48, 1.37, 0.74], "O195": [-0.09, 0.19, -1.62], "Si121": [-0.86, -0.46, -2.87], "Si130": [2.86, -0.98, -0.33], "Si129": [-1.43, 2.1, 1.83], "O160": [-0.17, -1.92, 2.57], "O164": [2.41, -2.06, -1.44], "O176": [-2.38, -0.75, -2.47], "O146": [-2.23, -2.6, 0.94], "O185": [-2.48, 1.04, 2.47], "Si139": [-0.96, -3.1, 1.8], "O147": [-0.23, -1.87, -3.34], "O143": [3.71, 0.23, -1.01], "O205": [1.77, -0.32, 3.45], "O207": [0.09, -3.82, 0.81]}, "PBEsol's initial-state changes of the near atoms' lines, with no hole, eV": {"Si112 2p": 0.25, "O151 1s": 0.08, "O199 1s": 0.15, "O195 1s": 0.16, "Si121 2p": 0.03, "Si130 2p": 0.02, "Si129 2p": 0.02, "O160 1s": 0.08, "O164 1s": 0.02, "O176 1s": 0.06, "O146 1s": -0.01, "O185 1s": 0.05, "Si139 2p": 0.03, "O147 1s": 0.02, "O143 1s": -0.02, "O205 1s": 0.0, "O207 1s": 0.01}}], "median minutes for one hole on 32 CPUs, with each functional starting from the last one's orbitals": {"PBEsol": 2.3, "r²SCAN": 3.0, "HSE06": 10.6}, "run_times": ["single points of the ground state in VASP, in PBEsol, then r²SCAN, then HSE06, 2 runs (207 to 208 atoms): 1,296 to 1,943 s each on 32 vCPUs (AMD EPYC, Intel Xeon).", "single points with a core hole in VASP, in PBEsol, then r²SCAN, then HSE06, 10 runs (207 to 208 atoms): 728 to 5,615 s each on 32 vCPUs (AMD EPYC, Intel Xeon).", "single points with a core hole in VASP, in PBEsol, then r²SCAN (207 atoms): 711 s on 32 vCPUs (AMD EPYC)."]}